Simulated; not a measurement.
{"formula": "La6Mg23P", "space_group": "Fm-3m", "property": "vacancy", "of": {"defect": "Mg vacancy", "site": ["Mg", "4a", 0, 0, 0], "charge": 0}, "method": {"name": "r²SCAN supercell, relaxed in a fixed cell", "program": "dft", "known_error": "In 25 pure metals the vacancy's energy was 0.3 eV from the measured one on average and up to 1.1 eV off; no alloy or metallic compound was checked, and of magnetic compounds only two oxides, whose O vacancies were 0.3 and 0.9 eV too high."}, "notes": ["It is in a supercell of 60 atoms that repeats every 10.3 Å.", "Its cell was run without spin, so no moment was looked for.", "In the compound the chemical potential of Mg is at most its element's, and wherever it is lower, the vacancy costs less by as much.", "An element's sites are numbered in the order in which the structure lists them."], "values": {"formation_energy_with_its_atom_put_in_its_element_eV": 0.95, "the_same_with_no_atom_moved_eV": 1.12, "element_as": "hcp Mg (space group P6_3/mmc)", "change_of_net_moment_muB": null}, "structure": {"cell": {"a": 14.628}, "sites": [["La", "24e", 0.2979, 0, 0], ["Mg", "4a", 0, 0, 0], ["Mg", "24d", 0, 0.25, 0.25], ["Mg", "32f", 0.1221, 0.1221, 0.1221], ["Mg", "32f", 0.3272, 0.3272, 0.3272], ["P", "4b", 0.5, 0.5, 0.5]], "relaxed_in": "r²SCAN", "starting_structure": "a measured one from the Crystallography Open Database"}, "ground_state": {"method": "r²SCAN", "program": "dft", "energy_above_hull_meV_per_atom": 0, "magnetic_order": "none"}, "notes_on_the_results": {"notes": ["Of the sites that DFT relaxed, the cheapest is Mg1.", "Relaxing moves the nearest atoms: 8 Mg by 0.15 Å inwards.", "A learned potential (PET-OMat) gave DFT its first guesses, and found no other low minimum by pushing the atoms around this vacancy. Also relaxed: Mg3, 0.26 eV higher (its largest move is Mg's 0.31 Å); Mg4, 0.28 eV higher (its largest move is Mg's 0.11 Å); Mg2, 0.33 eV higher (its largest move is Mg's 0.10 Å). That comparison is only on the relaxation's coarser k-points."]}, "run_times": {"this_property": ["The learned potential PET-OMat, relaxations of a supercell with a vacancy (59 atoms, 4 defect positions): 47 s on 16 vCPUs (AMD EPYC).", "r²SCAN relaxation in a fixed cell, 6 runs (18 k-points): from 32 s (60 atoms, 3 steps) to 2.2 min (59 atoms, 4 steps) on 16 vCPUs (Intel Xeon), summing to 7.0 min.", "r²SCAN single point, 6 runs: from 24 s to 87 s (both of those: 59 atoms, 18 k-points) on 16 vCPUs (Intel Xeon), summing to 5.6 min.", "r²SCAN single point (30 atoms, 36 k-points): 48 s on 4 vCPUs (Intel Xeon).", "Together these used 3.6 vCPU-hours.", "Its runs, timed or not, include those on the perfect crystal, but not any shared ones behind its element's energy."]}}